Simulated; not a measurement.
{"material": "Sc₃CoC₄ on H-terminated diamond(111)", "family": "contacts to diamond", "design": {"semiconductor": "diamond", "face": "(111)", "contact": "Sc3CoC4", "termination": "H"}, "name": "Sc₃CoC₄ on H-terminated diamond(111)", "semiconductor": "diamond", "semiconductor_face": "(111)", "contact": "Sc3CoC4", "contact_structure": "relaxed from COD 4109719", "contact_space_group": "Immm", "spin": "none, so any magnetic order is left out", "terminating_element": "H", "segregated_element": null, "method": "Periodic cells of alternating semiconductor and contact, each with two interfaces and its own orientation of the contact, which takes the strain. The learned potential PET-MAD chose each cell's endings and arrangement. Our DFT code then relaxed all but the semiconductor's middle in r²SCAN (PAW, 480 eV). A barrier joins r²SCAN's Fermi level to the bulk's HSE06 band edges through the electrostatic potential in that middle, with spin–orbit coupling in the valence edge. It and the interface energy are means of the cell's two interfaces. The interface energy is against the bulk semiconductor and the strained contact, whose strain energy is the learned potential's, at the chemical potentials given, which are in the middle of any range that is left free, and against the pure element for any added atoms. That with no reservoir has each cell at the potentials that favour it least, of those that the two crystals allow. A relaxation has settled once its forces are under 0.12 eV/Å and the next step promises under 0.03 eV, or once they are under 0.35 eV/Å and two steps have gained under 0.03 eV.", "check_against_measurements": {"summary": "This method failed its comparison with measurements on such contacts. Against published hole barriers of 38 contacts on bare or terminated diamond, it was 0.62 eV off (root mean square), and 0.31 eV too high on average. The difference between two contacts or terminations was 0.66 eV off, which ties with the 0.67 eV of predicting none. Compounds and interface energies are unchecked. That comparison came before terminated faces were made to keep their order, and a rerun of most of those cases was no better. The calculated gap is 5.30 eV, against a measured 5.47 (as quoted by Baumann and Nemanich, Journal of Applied Physics 83, 2072, 1998). So these values are this method's, and aren't known to be a real contact's.", "properties": {}}, "notes": ["with one cell, the barrier is that of the arrangement found, and another search could give a different one", "every interface is clean and at 0 K; the search lets the outer 3 to 4 Å of each crystal mix, which for a reactive metal can take up most or all of the contact, as that may be only 11 Å thick", "the search is short and can miss the lowest arrangement, and the barriers have no image lowering or band bending", "the k-mesh is shifted to leave out the zone's centre, so states at a band's very edge aren't sampled; a negative barrier means that the Fermi level lies in the band, and its size is rough", "VASP supplied the band edges' small steps from the k-mesh to the true extrema, and the spin–orbit shift", "each face has one terminating atom for each of its outer atoms, and the search favoured arrangements that keep that layer on it under the contact"], "caution": "Some of these results are doubtful; see the notes after them.", "electron_barrier_eV": 4.8, "hole_barrier_eV": 0.5, "hse06_band_gap_eV": 5.3, "interface_energy_J_per_m2": 0.07, "interface_energy_with_no_reservoir_J_per_m2": 0.96, "values_are": "means over the cells", "cells_without_a_result": 0, "barrier_standard_error_eV": 0.14, "barrier_standard_error_is": "from the 0.14 eV by which such a contact's cells usually scatter", "chemical_potentials_against_the_elements_eV": {"C": 0.0, "Sc": -0.81, "Co": -2.44}, "cells": [{"contact_face": "(001)", "contact_strains_percent": [1.0, -2.2], "area_angstrom2": 43.9, "formula": "C212H16Co6Sc24", "electron_barrier_eV": 4.8, "hole_barrier_eV": 0.5, "interface_energy_J_per_m2": 0.07, "k_mesh": [6, 4, 1], "largest_force_eV_per_angstrom": 0.245, "relaxation_settled": true, "thickest_mixed_layer_angstrom": 0.0, "contact_atoms": 66, "contact_atoms_over_3.6_angstrom_from_the_semiconductors": 66, "structure_from_the_learned_potential": {"lattice_angstrom": [[0.0, 4.361, 0.0], [-10.071, 0.0, 0.0], [1.465, 1.385, 43.445]], "species": ["C", "C", "C", "C", "C", "C", "Sc", "Sc", "Sc", "Sc", "Sc", "Sc", "C", "C", "C", "C", "C", "C", "H", "H", "H", "H", "H", "H", "H", "H", "C", "C", "C", "C", "C", "C", "C", "C", "C", "C", "C", "C", "C", "C", "C", "C", "C", "C", "C", "C", "C", "C", "C", "C", "C", "C", "C", "C", "C", "C", "C", "C", "C", "C", "C", "C", "C", "C", "C", "C", "C", "C", "C", "C", "C", "C", "C", "C", "C", "C", "C", "C", "C", "C", "C", "C", "C", "C", "C", "C", "C", "C", "C", "C", "C", "C", "C", "C", "C", "C", "C", "C", "C", "C", "C", "C", "C", "C", "C", "C", "C", "C", "C", "C", "C", "C", "C", "C", "C", "C", "C", "C", "C", "C", "C", "C", "C", "C", "C", "C", "C", "C", "C", "C", "C", "C", "C", "C", "C", "C", "C", "C", "C", "C", "C", "C", "C", "C", "C", "C", "C", "C", "C", "C", "C", "C", "C", "C", "C", "C", "C", "C", "C", "C", "C", "C", "C", "C", "C", "C", "C", "C", "C", "C", "C", "C", "C", "C", "C", "C", "C", "C", "C", "C", "C", "C", "C", "C", "C", "C", "C", "C", "C", "C", "C", "C", "C", "C", "C", "C", "C", "C", "C", "C", "C", "C", "H", "H", "H", "H", "H", "H", "H", "H", "C", "C", "C", "C", "C", "C", "Sc", "Sc", "Sc", "Sc", "Sc", "Sc", "C", "C", "C", "C", "C", "C", "Co", "Co", "Co", "Sc", "Sc", "Sc", "C", "C", "C", "C", "C", "C", "Sc", "Sc", "Sc", "Sc", "Sc", "Sc", "C", "C", "C", "C", "C", "C", "Co", "Co", "Co", "Sc", "Sc", "Sc"], "cartesian_positions_angstrom": [[-3.724, 0.395, -17.205], [-0.352, 1.899, -17.201], [-7.077, 0.427, -17.188], [-0.367, 0.463, -17.196], [-3.71, 1.831, -17.193], [-7.069, 1.867, -17.183], [-2.039, 3.329, -16.616], [-8.755, 3.364, -16.595], [-5.391, 3.297, -16.595], [-7.076, 1.148, -14.881], [-0.391, 1.291, -14.876], [-3.689, 1.008, -14.875], [-1.777, 3.914, -14.366], [-2.292, 2.74, -14.366], [-5.12, 2.671, -14.345], [-9.013, 4.006, -14.346], [-8.522, 2.83, -14.327], [-5.61, 3.846, -14.327], [-10.069, -0.004, -11.616], [-2.508, -0.002, -11.608], [-6.286, 2.186, -11.607], [-7.558, 4.359, -11.606], [-1.26, 2.18, -11.61], [-3.773, 2.185, -11.607], [-8.804, 2.185, -11.605], [-5.04, 0.002, -11.604], [-10.071, -0.001, -10.515], [-2.516, -0.001, -10.508], [-6.294, 2.182, -10.506], [-7.555, 0.001, -10.506], [-1.259, 2.182, -10.509], [-3.776, 2.181, -10.506], [-8.814, 2.18, -10.504], [-5.033, 0.003, -10.504], [-8.815, 0.726, -10.022], [-7.555, 2.907, -10.021], [-1.257, 0.727, -10.022], [-5.034, 2.909, -10.023], [-0.002, 2.909, -10.021], [-2.518, 2.906, -10.021], [-3.773, 0.728, -10.02], [-6.295, 0.726, -10.02], [-3.77, 0.729, -8.477], [-8.808, 0.73, -8.478], [-6.293, 0.729, -8.478], [-1.259, 0.726, -8.478], [-7.553, 2.911, -8.478], [-2.521, 2.91, -8.477], [-5.036, 2.905, -8.478], [-10.069, 2.905, -8.476], [-1.258, 3.633, -7.964], [-3.78, 3.635, -7.961], [-5.032, 1.451, -7.963], [-2.514, 1.458, -7.959], [0.001, 1.451, -7.962], [-6.294, 3.636, -7.962], [-8.812, 3.637, -7.965], [-7.55, 1.458, -7.964], [-1.256, 3.633, -6.422], [-3.771, 3.635, -6.419], [-5.03, 1.45, -6.421], [-0.002, 1.451, -6.42], [-2.517, 1.453, -6.416], [-7.552, 1.455, -6.421], [-8.809, 3.63, -6.422], [-6.294, 3.632, -6.418], [-2.513, 4.36, -5.906], [0.003, -0.004, -5.91], [-6.289, 2.177, -5.909], [-7.553, 0.001, -5.908], [-3.776, 2.181, -5.906], [-8.814, 2.176, -5.909], [-1.258, 2.181, -5.905], [-5.032, -0.003, -5.91], [-7.55, -0.002, -4.369], [-2.513, 0.001, -4.368], [-5.032, -0.001, -4.37], [0.006, -0.004, -4.37], [-1.262, 2.177, -4.367], [-6.294, 2.179, -4.368], [-3.776, 2.178, -4.366], [-8.815, 2.179, -4.369], [-3.773, 0.724, -3.855], [-5.035, 2.906, -3.856], [-1.252, 0.724, -3.855], [-2.518, 2.907, -3.856], [-8.807, 0.725, -3.855], [-0.004, 2.903, -3.855], [-6.292, 0.724, -3.856], [-7.556, 2.905, -3.856], [-3.777, 0.727, -2.313], [-5.036, 2.907, -2.313], [-1.259, 0.727, -2.313], [-2.518, 2.907, -2.313], [-8.812, 0.727, -2.313], [0.0, 2.907, -2.313], [-6.294, 0.727, -2.313], [-7.553, 2.907, -2.313], [-2.518, 1.454, -1.799], [-3.777, 3.634, -1.799], [0.0, 1.454, -1.799], [-1.259, 3.634, -1.799], [-7.553, 1.454, -1.799], [-8.812, 3.634, -1.799], [-5.036, 1.454, -1.799], [-6.294, 3.634, -1.799], [-2.518, 1.454, -0.257], [-3.777, 3.634, -0.257], [0.0, 1.454, -0.257], [-1.259, 3.634, -0.257], [-7.553, 1.454, -0.257], [-8.812, 3.634, -0.257], [-5.036, 1.454, -0.257], [-6.294, 3.634, -0.257], [-1.259, 2.18, 0.257], [-2.518, 4.361, 0.257], [-8.812, 2.18, 0.257], [0.0, 4.361, 0.257], [-6.294, 2.18, 0.257], [-7.553, 4.361, 0.257], [-3.777, 2.18, 0.257], [-5.036, 4.361, 0.257], [-1.259, 2.18, 1.799], [-2.518, 4.361, 1.799], [-8.812, 2.18, 1.799], [0.0, 4.361, 1.799], [-6.294, 2.18, 1.799], [-7.553, 4.361, 1.799], [-3.777, 2.18, 1.799], [-5.036, 4.361, 1.799], [0.0, 2.907, 2.313], [-1.259, 0.727, 2.313], [-7.553, 2.907, 2.313], [-8.812, 0.727, 2.313], [-5.036, 2.907, 2.313], [-6.294, 0.727, 2.313], [-2.518, 2.907, 2.313], [-3.777, 0.727, 2.313], [0.0, 2.904, 3.855], [-1.258, 0.727, 3.856], [-7.556, 2.905, 3.854], [-8.815, 0.724, 3.853], [-5.042, 2.908, 3.857], [-6.3, 0.724, 3.856], [-2.522, 2.908, 3.857], [-3.779, 0.726, 3.857], [-5.041, 1.452, 4.366], [-3.782, 3.633, 4.371], [-6.301, 3.632, 4.369], [-2.518, 1.453, 4.369], [-1.258, 3.633, 4.364], [0.001, 1.452, 4.368], [-7.559, 1.452, 4.365], [-8.813, 3.633, 4.366], [-5.046, 1.454, 5.908], [-2.526, 1.456, 5.911], [-3.781, 3.634, 5.912], [-6.3, 3.634, 5.905], [-10.076, 1.454, 5.906], [-1.264, 3.633, 5.905], [-8.816, 3.635, 5.904], [-7.565, 1.452, 5.904], [-1.263, 2.18, 6.419], [-3.787, 2.18, 6.424], [-2.521, 4.362, 6.424], [-5.043, 4.361, 6.421], [-10.075, 4.36, 6.417], [-8.82, 2.183, 6.416], [-6.308, 2.18, 6.416], [-7.558, 0.0, 6.414], [-1.255, 2.175, 7.961], [-5.035, 4.357, 7.963], [-3.779, 2.179, 7.968], [-10.071, -0.002, 7.96], [-2.517, -0.003, 7.968], [-7.558, 4.363, 7.954], [-6.3, 2.173, 7.96], [-8.808, 2.178, 7.957], [-10.066, 2.905, 8.472], [-6.297, 0.719, 8.474], [-8.814, 0.727, 8.474], [-2.513, 2.9, 8.479], [-7.554, 2.912, 8.472], [-1.256, 0.724, 8.479], [-3.778, 0.724, 8.479], [-5.043, 2.903, 8.479], [-5.034, 2.91, 10.023], [-8.819, 0.733, 10.018], [-6.295, 0.731, 10.017], [-1.264, 0.725, 10.021], [-10.075, 2.91, 10.017], [-7.554, 2.911, 10.016], [-3.777, 0.722, 10.021], [-2.519, 2.905, 10.024], [-7.556, 1.458, 10.5], [-5.035, 1.454, 10.504], [-1.262, 3.635, 10.507], [-8.815, 3.639, 10.499], [-10.079, 1.458, 10.504], [-2.52, 1.451, 10.509], [-3.775, 3.632, 10.517], [-6.295, 3.638, 10.499], [-5.037, 1.452, 11.603], [-7.554, 1.466, 11.6], [-1.257, 3.631, 11.608], [-8.81, 3.643, 11.599], [-10.075, 1.465, 11.604], [-2.51, 1.456, 11.609], [-6.286, 3.64, 11.599], [-3.774, 3.622, 11.618], [-8.737, 3.043, 14.339], [-5.823, 2.022, 14.339], [-9.223, 1.865, 14.353], [-5.339, 3.201, 14.358], [-1.981, 1.954, 14.375], [-2.494, 3.128, 14.377], [-0.595, 0.215, 14.886], [-3.899, 0.494, 14.888], [-7.281, 0.352, 14.892], [-8.966, 2.503, 16.604], [-5.603, 2.568, 16.606], [-2.248, 2.536, 16.628], [-0.575, 1.037, 17.204], [-7.285, 1.073, 17.195], [-7.283, 3.995, 17.195], [-3.924, 4.029, 17.204], [-3.931, 1.104, 17.21], [-0.562, 3.963, 17.213], [-0.56, 2.514, 18.736], [-3.931, 2.554, 18.735], [-7.281, 2.535, 18.728], [-2.25, 0.355, 18.75], [-5.611, 0.369, 18.742], [-8.961, 0.343, 18.743], [-0.571, 3.974, 20.219], [-3.932, 3.994, 20.22], [-7.283, 3.986, 20.218], [-0.566, 1.071, 20.222], [-3.93, 1.091, 20.219], [-7.286, 1.083, 20.218], [-2.252, 2.53, 20.993], [-5.61, 2.537, 20.995], [-8.964, 2.532, 20.995], [-0.574, 0.35, 22.462], [-3.933, 0.351, 22.461], [-7.286, 0.357, 22.461], [-2.253, 1.795, 23.235], [-5.611, 1.806, 23.236], [-8.962, 1.815, 23.234], [-2.256, 3.252, 23.233], [-5.607, 3.264, 23.238], [-8.962, 3.272, 23.237], [-2.255, 0.335, 24.71], [-5.604, 0.356, 24.718], [-8.956, 0.375, 24.712], [-3.934, 2.523, 24.717], [-7.284, 2.55, 24.718], [-0.574, 2.536, 24.71]]}, "structure_relaxed_in_r2scan": {"lattice_angstrom": [[0.0, 4.361, 0.0], [-10.071, 0.0, 0.0], [1.463, 1.383, 43.528]], "species": ["C", "C", "C", "C", "C", "C", "Sc", "Sc", "Sc", "Sc", "Sc", "Sc", "C", "C", "C", "C", "C", "C", "H", "H", "H", "H", "H", "H", "H", "H", "C", "C", "C", "C", "C", "C", "C", "C", "C", "C", "C", "C", "C", "C", "C", "C", "C", "C", "C", "C", "C", "C", "C", "C", "C", "C", "C", "C", "C", "C", "C", "C", "C", "C", "C", "C", "C", "C", "C", "C", "C", "C", "C", "C", "C", "C", "C", "C", "C", "C", "C", "C", "C", "C", "C", "C", "C", "C", "C", "C", "C", "C", "C", "C", "C", "C", "C", "C", "C", "C", "C", "C", "C", "C", "C", "C", "C", "C", "C", "C", "C", "C", "C", "C", "C", "C", "C", "C", "C", "C", "C", "C", "C", "C", "C", "C", "C", "C", "C", "C", "C", "C", "C", "C", "C", "C", "C", "C", "C", "C", "C", "C", "C", "C", "C", "C", "C", "C", "C", "C", "C", "C", "C", "C", "C", "C", "C", "C", "C", "C", "C", "C", "C", "C", "C", "C", "C", "C", "C", "C", "C", "C", "C", "C", "C", "C", "C", "C", "C", "C", "C", "C", "C", "C", "C", "C", "C", "C", "C", "C", "C", "C", "C", "C", "C", "C", "C", "C", "C", "C", "C", "C", "C", "C", "C", "C", "H", "H", "H", "H", "H", "H", "H", "H", "C", "C", "C", "C", "C", "C", "Sc", "Sc", "Sc", "Sc", "Sc", "Sc", "C", "C", "C", "C", "C", "C", "Co", "Co", "Co", "Sc", "Sc", "Sc", "C", "C", "C", "C", "C", "C", "Sc", "Sc", "Sc", "Sc", "Sc", "Sc", "C", "C", "C", "C", "C", "C", "Co", "Co", "Co", "Sc", "Sc", "Sc"], "cartesian_positions_angstrom": [[-3.711, 0.429, -17.292], [-0.347, 1.873, -17.292], [-7.071, 0.439, -17.29], [-0.356, 0.456, -17.302], [-3.702, 1.846, -17.303], [-7.058, 1.863, -17.29], [-2.029, 3.331, -16.693], [-8.745, 3.359, -16.68], [-5.384, 3.304, -16.68], [-7.065, 1.151, -14.943], [-0.378, 1.316, -14.905], [-3.68, 0.986, -14.906], [-1.74, 3.903, -14.44], [-2.318, 2.76, -14.44], [-5.075, 2.683, -14.428], [-9.051, 3.982, -14.428], [-8.494, 2.835, -14.426], [-5.633, 3.83, -14.425], [-10.069, -0.002, -11.616], [-2.513, -0.003, -11.613], [-6.292, 2.185, -11.618], [-7.555, 4.356, -11.617], [-1.262, 2.182, -11.612], [-3.778, 2.184, -11.612], [-8.808, 2.184, -11.614], [-5.041, -0.001, -11.614], [-10.07, 0.001, -10.513], [-2.518, 0.0, -10.51], [-6.294, 2.18, -10.515], [-7.554, -0.0, -10.514], [-1.26, 2.181, -10.508], [-3.778, 2.18, -10.509], [-8.813, 2.181, -10.511], [-5.038, 0.001, -10.512], [-8.812, 0.728, -10.027], [-7.553, 2.906, -10.028], [-1.257, 0.727, -10.026], [-5.036, 2.908, -10.028], [-0.001, 2.908, -10.026], [-2.52, 2.907, -10.025], [-3.778, 0.726, -10.026], [-6.296, 0.727, -10.026], [-3.775, 0.727, -8.479], [-8.811, 0.727, -8.48], [-6.297, 0.727, -8.478], [-1.26, 0.727, -8.478], [-7.552, 2.911, -8.48], [-2.52, 2.906, -8.478], [-5.034, 2.905, -8.48], [-10.072, 2.907, -8.479], [-1.26, 3.634, -7.966], [-3.777, 3.635, -7.964], [-5.037, 1.451, -7.967], [-2.518, 1.453, -7.963], [-0.0, 1.452, -7.967], [-6.291, 3.634, -7.964], [-8.813, 3.635, -7.965], [-7.554, 1.457, -7.966], [-1.259, 3.634, -6.424], [-3.777, 3.635, -6.422], [-5.034, 1.452, -6.423], [-0.0, 1.453, -6.423], [-2.518, 1.454, -6.421], [-7.554, 1.455, -6.422], [-8.812, 3.635, -6.422], [-6.296, 3.633, -6.42], [-2.518, 4.361, -5.91], [-0.001, -0.001, -5.91], [-6.293, 2.179, -5.909], [-7.554, 0.002, -5.907], [-3.777, 2.182, -5.908], [-8.813, 2.181, -5.91], [-1.259, 2.181, -5.909], [-5.036, -0.001, -5.909], [-7.554, -0.001, -4.367], [-2.517, 0.001, -4.369], [-5.037, 0.001, -4.369], [0.001, -0.0, -4.369], [-1.26, 2.181, -4.369], [-6.294, 2.18, -4.368], [-3.776, 2.179, -4.367], [-8.812, 2.18, -4.369], [-3.778, 0.725, -3.855], [-5.035, 2.908, -3.856], [-1.258, 0.728, -3.856], [-2.518, 2.908, -3.855], [-8.812, 0.728, -3.854], [-0.001, 2.907, -3.855], [-6.296, 0.726, -3.855], [-7.554, 2.907, -3.855], [-3.777, 0.727, -2.313], [-5.036, 2.907, -2.313], [-1.259, 0.727, -2.313], [-2.518, 2.907, -2.313], [-8.812, 0.727, -2.313], [0.0, 2.907, -2.313], [-6.294, 0.727, -2.313], [-7.553, 2.907, -2.313], [-2.518, 1.454, -1.799], [-3.777, 3.634, -1.799], [0.0, 1.454, -1.799], [-1.259, 3.634, -1.799], [-7.553, 1.454, -1.799], [-8.812, 3.634, -1.799], [-5.036, 1.454, -1.799], [-6.294, 3.634, -1.799], [-2.518, 1.454, -0.257], [-3.777, 3.634, -0.257], [0.0, 1.454, -0.257], [-1.259, 3.634, -0.257], [-7.553, 1.454, -0.257], [-8.812, 3.634, -0.257], [-5.036, 1.454, -0.257], [-6.294, 3.634, -0.257], [-1.259, 2.18, 0.257], [-2.518, 4.361, 0.257], [-8.812, 2.18, 0.257], [0.0, 4.361, 0.257], [-6.294, 2.18, 0.257], [-7.553, 4.361, 0.257], [-3.777, 2.18, 0.257], [-5.036, 4.361, 0.257], [-1.259, 2.18, 1.799], [-2.518, 4.361, 1.799], [-8.812, 2.18, 1.799], [0.0, 4.361, 1.799], [-6.294, 2.18, 1.799], [-7.553, 4.361, 1.799], [-3.777, 2.18, 1.799], [-5.036, 4.361, 1.799], [0.0, 2.907, 2.313], [-1.259, 0.727, 2.313], [-7.553, 2.907, 2.313], [-8.812, 0.727, 2.313], [-5.036, 2.907, 2.313], [-6.294, 0.727, 2.313], [-2.518, 2.907, 2.313], [-3.777, 0.727, 2.313], [-0.002, 2.906, 3.856], [-1.262, 0.728, 3.853], [-7.554, 2.908, 3.855], [-8.815, 0.728, 3.855], [-5.037, 2.908, 3.854], [-6.297, 0.727, 3.856], [-2.522, 2.907, 3.856], [-3.778, 0.728, 3.854], [-5.037, 1.454, 4.365], [-3.78, 3.637, 4.368], [-6.295, 3.635, 4.369], [-2.52, 1.452, 4.366], [-1.262, 3.636, 4.367], [-0.004, 1.452, 4.368], [-7.556, 1.454, 4.368], [-8.814, 3.635, 4.368], [-5.037, 1.453, 5.906], [-2.519, 1.452, 5.906], [-3.779, 3.633, 5.908], [-6.296, 3.634, 5.909], [-10.071, 1.451, 5.908], [-1.262, 3.632, 5.908], [-8.813, 3.633, 5.908], [-7.554, 1.453, 5.908], [-1.26, 2.178, 6.419], [-3.777, 2.179, 6.42], [-2.521, 4.361, 6.422], [-5.037, 4.361, 6.422], [-10.073, 4.358, 6.422], [-8.814, 2.179, 6.42], [-6.296, 2.18, 6.421], [-7.555, 0.0, 6.422], [-1.261, 2.177, 7.961], [-5.037, 4.362, 7.966], [-3.78, 2.18, 7.964], [-10.073, 0.002, 7.965], [-2.519, 0.002, 7.966], [-7.557, 4.364, 7.965], [-6.299, 2.18, 7.965], [-8.814, 2.179, 7.963], [-10.075, 2.908, 8.476], [-6.296, 0.725, 8.477], [-8.815, 0.727, 8.479], [-2.518, 2.908, 8.477], [-7.557, 2.91, 8.478], [-1.26, 0.726, 8.48], [-3.779, 0.727, 8.479], [-5.039, 2.908, 8.479], [-5.037, 2.908, 10.026], [-8.812, 0.729, 10.026], [-6.294, 0.725, 10.025], [-1.263, 0.727, 10.026], [-10.074, 2.909, 10.024], [-7.552, 2.909, 10.025], [-3.78, 0.724, 10.026], [-2.523, 2.906, 10.026], [-7.551, 1.454, 10.509], [-5.036, 1.454, 10.512], [-1.263, 3.634, 10.506], [-8.812, 3.634, 10.504], [-10.074, 1.454, 10.507], [-2.522, 1.452, 10.511], [-3.78, 3.634, 10.515], [-6.294, 3.634, 10.514], [-5.036, 1.455, 11.614], [-7.549, 1.46, 11.613], [-1.267, 3.628, 11.609], [-8.811, 3.632, 11.606], [-10.074, 1.46, 11.61], [-2.519, 1.458, 11.614], [-6.287, 3.634, 11.616], [-3.779, 3.627, 11.618], [-8.709, 3.032, 14.407], [-5.848, 2.036, 14.406], [-9.266, 1.885, 14.409], [-5.29, 3.182, 14.408], [-1.954, 1.963, 14.421], [-2.532, 3.105, 14.42], [-0.592, 0.188, 14.886], [-3.895, 0.518, 14.886], [-7.279, 0.354, 14.923], [-8.96, 2.507, 16.66], [-5.598, 2.562, 16.66], [-2.244, 2.534, 16.674], [-0.571, 1.048, 17.283], [-7.286, 1.066, 17.27], [-7.272, 4.003, 17.271], [-3.917, 4.02, 17.283], [-3.926, 1.076, 17.272], [-0.562, 3.992, 17.272], [-0.563, 2.527, 18.772], [-3.925, 2.541, 18.771], [-7.28, 2.534, 18.768], [-2.244, 0.354, 18.806], [-5.604, 0.363, 18.797], [-8.955, 0.345, 18.798], [-0.563, 3.978, 20.245], [-3.925, 3.985, 20.243], [-7.279, 3.983, 20.243], [-0.563, 1.083, 20.243], [-3.926, 1.09, 20.245], [-7.279, 1.087, 20.243], [-2.245, 2.533, 21.02], [-5.602, 2.536, 21.02], [-8.956, 2.534, 21.019], [-0.565, 0.352, 22.487], [-3.925, 0.354, 22.489], [-7.278, 0.356, 22.488], [-2.246, 1.798, 23.263], [-5.602, 1.802, 23.265], [-8.956, 1.804, 23.265], [-2.246, 3.264, 23.265], [-5.601, 3.268, 23.265], [-8.955, 3.27, 23.263], [-2.246, 0.347, 24.737], [-5.601, 0.354, 24.741], [-8.956, 0.361, 24.737], [-3.926, 2.525, 24.71], [-7.276, 2.544, 24.711], [-0.566, 2.534, 24.702]]}}], "notes_on_the_results": {"notes": ["at hole barriers under 0.59 eV the Fermi level is inside r²SCAN's own valence band, whose holes may hold the barrier up", "the search could add or remove atoms at the chemical potentials given, as if from a reservoir, and the interface energy includes what that gained; had the two crystals been their only source, with pure elements left over, the same cells would give 0.96 J/m², or less if those elements reacted in turn"]}, "run_times": ["structure search with the learned potential PET-MAD, 2 runs (131 to 258 atoms): 1,611 to 1,616 s each on 16 vCPUs (AMD EPYC, Intel Xeon).", "r²SCAN relaxation in our DFT code (258 atoms): 698 s on 16 vCPUs (Intel Xeon).", "r²SCAN single point in our DFT code (258 atoms): 1,038 s on 16 vCPUs (AMD EPYC)."]}